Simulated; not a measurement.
{"material": "amorphous SiO₂/largely crystalline HfO₂ with an oxide layer of 75% Lu and 25% Sr", "family": "dipole layers between amorphous silica and largely crystalline hafnia", "design": {"dopant": "Lu", "codopant": "Sr", "share": 25}, "added_cations_1e14_per_cm2": {"Lu": 5.44, "Sr": 1.81}, "method": "Learned potentials made this structure. NEP89 quenched the two films, and PET-MAD relaxed them, and then, with every mass set to 25 u, melted the middle of the stack at 5000 K, held it at 3200 K for 4.5 ps, cooled it to 1400 K in 9 ps and then to 100 K, and relaxed it. r²SCAN at 500 eV (PAW, Γ point, dipole correction) then relaxed it for up to 12 steps, towards 0.12 eV/Å. Atoms tagged 0 stayed where the potentials put them, and those tagged 2 moved as one body. The undoped stacks' and crystalline oxides' values were calculated beforehand in the DFT code, with the same PAW files. A threshold shift is the vacuum step of a blank, which is the same stack with a layer of HfO₂, less this stack's.", "check_against_measurements": "This method missed its check: for six elements, differences between mean shifts were 0.32 V off, where 0.25 was allowed and predicting no change gives 0.44. That supports a large change's direction, and not its size. The other quantities are unchecked. No measured shift was compared for Lu. Measured with Sr alone, in other stacks: the most negative of five caps of unknown dose (Kirsch et al., Applied Physics Letters, 2008), whose shifts were 0.25 to 0.6 V in size (Sivasubramani et al., VLSI Symposium 2007).", "limits": "There is no silicon channel, gate metal or fixed charge, and the layer was put at the interface by hand. The potentials have no explicit long-range electrostatics. PET-MAD's energies favour large dipoles more than r²SCAN's do, so it probably exaggerates differences between layers. The slab's free faces can set its gap. The melt's height is fixed by an assumed volume for each oxide, which the added thickness mostly repeats.", "note": "This is one small glass. Its step scatters from glass to glass by 0.6 to 1.2 V, depending on the layer, so only the mean of many is a prediction. A state's shares are as the DFT code divides it among the atoms, and another division would give other shares.", "zero_of_the_shifts": "The blank only adds HfO₂ to HfO₂, which should shift nothing, yet its vacuum step lies 0.26 ± 0.05 V from that of the stack with no layer, for an unknown cause. So the zero of these shifts is unsure by about that much, and those from the blank were mostly more negative than the measured ones.", "threshold_shift_of_all_cells_V": {"mean": -0.418, "standard_error": 0.079, "cells": 126, "mean_from_the_stack_with_no_layer": -0.154}, "r2SCAN": {"vacuum_step_hafnia_less_silica_eV": -0.571, "slab_gap_eV": 4.289, "highest_filled_state_shares": {"O": 0.93, "Si": 0.02, "Hf": 0.01, "Sr": 0.0, "Lu": 0.04}, "lowest_empty_state_shares": {"O": 0.65, "Si": 0.26, "Hf": 0.01, "Sr": 0.05, "Lu": 0.04}, "threshold_shift_V": -1.037, "largest_force_left_eV_per_angstrom": 0.101, "dopants": {"Lu": {"effective_coordination_number": 5.3, "oxygen_bond_angstrom": 2.19, "share_of_its_oxygens_on_Si": 0.52, "share_of_its_oxygens_on_Hf": 0.55}, "Sr": {"effective_coordination_number": 5.5, "oxygen_bond_angstrom": 2.544, "share_of_its_oxygens_on_Si": 0.92, "share_of_its_oxygens_on_Hf": 0.17}}, "Si_O_Si_bridges": 39, "oxygens_on_one_Si": 18, "O_O_bonds": 0}, "structure_from_the_learned_potentials": {"cell_angstrom": [10.5, 10.5, 29.0], "elements": "O O O Si O Si O Si O O O Si Si O Si O Si O O Si O O O Si Si O O O Si Si O Si O Si O Si O Si O Si O O Si O Si O O O O Si O O O O O O O O O O Si O Si O Si O O O O O Si O Hf Hf O Hf O O O O O O Hf O Hf Hf O Hf O Hf O O O O O Hf Hf Hf O O Hf O Hf O O O O Hf Hf O O O Hf O O O Hf O O Hf O O O Hf O O O O O O Hf O Hf O O O Hf O O Hf O O Hf O Sr Lu O O O Lu Lu O O Lu O Sr O O Lu O O O Lu", "tags": "1110100110100011111010010000001110010101011001001011010100111100100011102221121221221211112211121112121211212121221211222122212121112122121212211111111111111111111", "positions_angstrom": [[2.47, 5.5, 9.852], [3.452, 3.149, 10.653], [4.663, 0.796, 9.954], [3.048, 6.274, 8.498], [5.662, 5.576, 9.706], [3.704, 4.766, 6.032], [3.866, 1.414, 7.543], [4.683, 2.145, 10.996], [6.104, 8.299, 12.66], [5.513, 8.206, 5.418], [8.634, 3.756, 13.222], [8.765, 9.824, 6.35], [5.03, 0.634, 8.36], [2.208, 0.648, 5.594], [1.913, 6.165, 13.329], [4.542, 1.388, 12.395], [5.622, 7.056, 9.041], [8.421, 6.974, 13.971], [9.007, 1.87, 9.773], [8.962, 6.721, 6.542], [5.996, 0.307, 16.06], [8.94, 5.704, 7.821], [10.147, 10.12, 5.506], [2.291, 4.242, 10.909], [7.987, 1.631, 8.337], [7.657, 6.452, 5.571], [0.04, 3.918, 8.978], [5.44, 9.821, 7.468], [5.764, 9.775, 5.861], [8.961, 4.293, 8.618], [0.357, 6.507, 13.126], [7.054, 8.428, 11.398], [0.992, 1.272, 9.324], [3.611, 1.467, 5.942], [2.461, 5.691, 5.429], [7.237, 9.721, 16.145], [8.666, 0.412, 7.54], [10.104, 2.486, 16.346], [1.766, 6.825, 7.676], [1.091, 10.114, 9.226], [6.324, 6.992, 7.615], [8.113, 4.563, 10.02], [6.581, 4.664, 10.716], [6.371, 1.542, 8.41], [6.106, 6.777, 6.01], [8.582, 7.682, 11.224], [8.414, 3.063, 7.688], [5.112, 5.533, 5.606], [10.157, 9.514, 9.857], [1.471, 6.856, 6.067], [6.211, 8.186, 10.031], [2.279, 9.552, 10.07], [4.819, 0.511, 5.266], [6.791, 5.517, 12.057], [8.879, 8.308, 6.946], [7.545, 9.998, 17.768], [3.632, 4.993, 7.653], [3.628, 3.132, 5.62], [2.422, 4.99, 12.338], [0.908, 3.273, 11.067], [9.373, 9.188, 11.2], [7.838, 9.913, 11.284], [1.202, 9.896, 6.012], [1.726, 8.403, 5.533], [7.636, 3.543, 14.518], [1.096, 9.805, 7.617], [4.09, 7.516, 8.696], [7.354, 10.024, 5.534], [6.631, 2.327, 14.138], [6.0, 3.137, 10.842], [0.1, 2.501, 9.81], [10.402, 6.494, 5.8], [4.17, 9.389, 23.3], [9.427, 9.384, 23.312], [5.317, 0.636, 23.734], [3.334, 9.304, 19.55], [8.779, 2.732, 15.469], [0.391, 2.384, 21.916], [9.996, 9.152, 18.466], [5.643, 5.888, 21.915], [5.313, 4.139, 23.73], [4.478, 7.329, 15.659], [4.166, 5.886, 23.3], [8.173, 2.384, 21.729], [5.73, 0.688, 18.252], [1.508, 0.636, 22.198], [0.982, 8.067, 15.932], [2.914, 8.346, 15.124], [9.584, 0.765, 19.737], [8.17, 5.84, 19.574], [0.394, 9.386, 21.917], [8.168, 5.888, 21.729], [1.808, 0.569, 20.066], [0.233, 1.0, 16.305], [0.669, 3.752, 16.247], [1.503, 7.635, 22.194], [5.684, 3.993, 18.403], [3.155, 2.296, 19.62], [4.273, 7.384, 19.486], [2.877, 0.641, 23.673], [0.623, 0.582, 18.337], [0.07, 7.631, 23.728], [0.788, 7.682, 18.029], [5.313, 7.637, 23.731], [4.206, 5.174, 17.514], [4.327, 0.603, 19.818], [8.131, 0.637, 23.691], [3.11, 5.762, 19.559], [4.168, 2.386, 23.302], [7.0, 0.616, 20.027], [2.916, 5.883, 21.711], [10.072, 9.529, 12.604], [1.504, 4.134, 22.195], [2.922, 9.397, 21.712], [6.813, 5.711, 18.102], [5.648, 9.389, 21.921], [8.364, 2.433, 19.599], [4.291, 4.09, 19.872], [2.874, 4.138, 23.668], [9.425, 2.382, 23.312], [0.388, 5.883, 21.912], [9.772, 6.341, 18.431], [8.128, 7.637, 23.686], [6.758, 4.137, 22.211], [0.07, 4.133, 23.73], [1.766, 4.183, 20.11], [2.921, 2.384, 21.712], [6.884, 4.835, 15.088], [2.874, 7.638, 23.663], [6.917, 4.104, 20.099], [8.368, 9.567, 19.592], [2.031, 9.472, 17.994], [9.422, 5.882, 23.311], [7.443, 7.742, 19.966], [8.127, 4.136, 23.685], [8.177, 9.394, 21.73], [2.687, 4.374, 16.205], [0.074, 0.633, 23.732], [1.73, 7.598, 19.931], [6.763, 0.638, 22.215], [4.811, 9.37, 18.076], [5.647, 2.386, 21.922], [6.758, 7.637, 22.212], [1.765, 2.361, 18.217], [8.518, 1.098, 13.206], [6.378, 6.793, 14.368], [2.315, 5.724, 14.845], [6.995, 2.431, 18.11], [6.865, 8.137, 16.088], [9.863, 8.359, 14.424], [5.438, 7.338, 17.583], [8.433, 9.917, 15.066], [3.575, 3.001, 15.272], [0.396, 4.291, 18.506], [2.702, 7.62, 13.248], [3.748, 9.502, 11.858], [4.491, 2.312, 17.962], [9.368, 4.168, 19.91], [8.973, 5.66, 12.438], [3.508, 10.037, 14.452], [1.846, 5.835, 17.888], [9.666, 2.552, 17.941], [4.727, 1.421, 14.572]]}, "structure_after_r2SCAN": {"cell_angstrom": [10.5, 10.5, 29.0], "elements": "O O O Si O Si O Si O O O Si Si O Si O Si O O Si O O O Si Si O O O Si Si O Si O Si O Si O Si O Si O O Si O Si O O O O Si O O O O O O O O O O Si O Si O Si O O O O O Si O Hf Hf O Hf O O O O O O Hf O Hf Hf O Hf O Hf O O O O O Hf Hf Hf O O Hf O Hf O O O O Hf Hf O O O Hf O O O Hf O O Hf O O O Hf O O O O O O Hf O Hf O O O Hf O O Hf O O Hf O Sr Lu O O O Lu Lu O O Lu O Sr O O Lu O O O Lu", "tags": "1110100110100011111010010000001110010101011001001011010100111100100011102221121221221211112211121112121211212121221211222122212121112122121212211111111111111111111", "positions_angstrom": [[2.448, 5.475, 9.817], [3.423, 3.03, 10.452], [4.68, 0.724, 9.939], [3.048, 6.274, 8.498], [5.667, 5.592, 9.73], [3.704, 4.766, 6.032], [3.866, 1.414, 7.543], [4.662, 2.094, 10.934], [6.227, 8.152, 12.61], [5.513, 8.206, 5.418], [8.785, 3.564, 12.995], [8.765, 9.824, 6.35], [5.03, 0.634, 8.36], [2.208, 0.648, 5.594], [2.103, 6.028, 13.192], [4.516, 1.355, 12.332], [5.624, 7.061, 9.04], [8.598, 6.683, 13.767], [9.012, 1.867, 9.763], [8.962, 6.721, 6.542], [6.27, -0.009, 15.817], [8.94, 5.704, 7.821], [10.147, 10.12, 5.506], [2.348, 4.172, 10.829], [7.987, 1.631, 8.337], [7.657, 6.452, 5.571], [0.04, 3.918, 8.978], [5.44, 9.821, 7.468], [5.764, 9.775, 5.861], [8.961, 4.293, 8.618], [0.541, 6.266, 12.888], [7.142, 8.344, 11.341], [0.988, 1.254, 9.343], [3.611, 1.467, 5.942], [2.461, 5.691, 5.429], [7.495, 9.399, 15.903], [8.666, 0.412, 7.54], [10.396, 2.213, 16.065], [1.766, 6.825, 7.676], [1.115, 10.099, 9.215], [6.324, 6.992, 7.615], [8.105, 4.542, 10.009], [6.562, 4.619, 10.702], [6.371, 1.542, 8.41], [6.106, 6.777, 6.01], [8.631, 7.541, 11.065], [8.414, 3.063, 7.688], [5.112, 5.533, 5.606], [10.182, 9.438, 9.744], [1.471, 6.856, 6.067], [6.243, 8.206, 9.99], [2.311, 9.537, 10.038], [4.819, 0.511, 5.266], [6.828, 5.387, 12.072], [8.879, 8.308, 6.946], [7.843, 9.682, 17.505], [3.632, 4.993, 7.653], [3.628, 3.132, 5.62], [2.71, 4.859, 12.242], [0.921, 3.28, 11.054], [9.472, 9.013, 11.095], [7.976, 9.793, 11.281], [1.202, 9.896, 6.012], [1.726, 8.403, 5.533], [7.847, 3.279, 14.314], [1.096, 9.805, 7.617], [4.09, 7.516, 8.696], [7.354, 10.024, 5.534], [6.889, 2.029, 13.926], [5.954, 3.112, 10.774], [0.101, 2.493, 9.806], [10.402, 6.494, 5.8], [4.495, 9.073, 22.997], [9.752, 9.068, 23.009], [5.642, 0.32, 23.431], [3.629, 9.001, 19.254], [9.064, 2.469, 15.194], [0.716, 2.068, 21.612], [10.314, 8.852, 18.212], [5.968, 5.572, 21.612], [5.638, 3.823, 23.426], [4.676, 7.085, 15.442], [4.491, 5.569, 22.996], [8.498, 2.068, 21.426], [6.032, 0.376, 17.989], [1.833, 0.32, 21.894], [1.155, 7.772, 15.712], [3.126, 8.193, 15.06], [9.901, 0.468, 19.43], [8.459, 5.526, 19.287], [0.719, 9.07, 21.614], [8.493, 5.572, 21.425], [2.122, 0.219, 19.732], [0.526, 0.728, 15.985], [0.946, 3.48, 15.977], [1.828, 7.319, 21.89], [6.0, 3.683, 18.078], [3.465, 1.992, 19.308], [4.572, 7.079, 19.242], [3.202, 0.325, 23.369], [0.924, 0.268, 18.026], [0.395, 7.314, 23.424], [1.06, 7.362, 17.774], [5.638, 7.32, 23.427], [4.502, 4.92, 17.274], [4.634, 0.304, 19.537], [8.456, 0.32, 23.387], [3.44, 5.444, 19.273], [4.493, 2.069, 22.999], [7.318, 0.308, 19.739], [3.241, 5.566, 21.407], [10.281, 9.26, 12.447], [1.829, 3.818, 21.892], [3.247, 9.081, 21.409], [7.113, 5.401, 17.819], [5.973, 9.073, 21.617], [8.662, 2.119, 19.299], [4.617, 3.768, 19.565], [3.198, 3.821, 23.365], [9.75, 2.066, 23.008], [0.713, 5.567, 21.608], [10.064, 6.03, 18.177], [8.453, 7.32, 23.382], [7.083, 3.82, 21.908], [0.395, 3.817, 23.426], [2.091, 3.865, 19.808], [3.246, 2.068, 21.408], [7.074, 4.514, 14.97], [3.199, 7.322, 23.359], [7.216, 3.78, 19.785], [8.682, 9.259, 19.31], [2.372, 9.137, 17.618], [9.747, 5.566, 23.008], [7.747, 7.429, 19.67], [8.452, 3.819, 23.382], [8.502, 9.078, 21.426], [2.94, 4.178, 15.979], [0.399, 0.317, 23.429], [2.035, 7.322, 19.642], [7.088, 0.321, 21.911], [5.116, 9.056, 17.818], [5.972, 2.07, 21.618], [7.083, 7.321, 21.909], [2.059, 2.047, 17.921], [8.894, 0.871, 13.147], [6.542, 6.466, 14.139], [2.479, 5.554, 14.688], [7.301, 2.114, 17.804], [7.121, 7.824, 15.849], [10.073, 8.03, 14.226], [5.721, 7.015, 17.34], [8.698, 9.617, 14.849], [3.889, 2.876, 15.026], [0.68, 3.988, 18.242], [2.821, 7.511, 13.151], [3.808, 9.425, 11.807], [4.791, 1.992, 17.646], [9.663, 3.852, 19.639], [9.14, 5.441, 12.204], [3.695, 9.872, 14.346], [2.133, 5.54, 17.628], [9.957, 2.25, 17.65], [4.963, 1.213, 14.443]]}, "run_times": ["melt and quench of 2 cells with the learned potential PET-MAD, 64 runs (163 atoms): 2,035 to 5,457 s each on 4 vCPUs (AMD EPYC, Intel Xeon).", "r²SCAN relaxation, 127 runs (163 atoms): 138 to 1,285 s each on 16 vCPUs (AMD EPYC, Intel Xeon).", "HSE06 single point, 4 runs (163 atoms): 678 to 1,212 s each on 16 vCPUs (Intel Xeon)."]}